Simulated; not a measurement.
{"formula": "Mg2Pd2CuZn5", "space_group": "P4/mbm", "property": "optical response and colour of a metal", "method": {"name": "r²SCAN", "program": "dft", "known_error": "In our tests on 21 metals, its reflectance near 633 nm missed the measured one by 4 percentage points in the median, but by 19 to 28 in copper, TiN and AuAl₂, and in an earlier test by 38 in VN."}, "notes": ["The spectrum is that of independent particles, without local fields or spin–orbit coupling. The free electrons' damping isn't calculated, but taken as 0.1 eV. The transitions between bands are smeared by 0.1 eV, and their lifetimes, which would smooth peaks and dips, are left out.", "A reflectance is a flat surface's at normal incidence, and the colour is that of its mirror reflection in daylight. They and ε are means over polarisations. The film is free-standing and has that mean ε, and the sunlight is AM1.5G. The sphere is far smaller than the wavelength, and a value for a range is a mean over photon energy.", "The lowest plasmon is taken as the first energy at which ε₁ rises through zero with an ε₂ under 2, or under 5 if that zero is sharp. The strongest peak of energy loss can lie far higher. Over 8 eV ε₁ often grazes zero, so the plasmon can be many eV wide, and another zero could have counted. Its energy hasn't been tested against measurement."], "structure": {"cell": {"a": 8.981, "c": 3.864}, "sites": [["Mg", "4g", 0.1716, 0.6716, 0], ["Pd", "4g", 0.3748, 0.8748, 0], ["Cu", "2a", 0, 0, 0], ["Zn", "2c", 0, 0.5, 0.5], ["Zn", "8j", 0.0699, 0.1918, 0.5]], "relaxed_in": "r²SCAN", "starting_structure": "a calculated one from the Alexandria database"}, "values": {"unscreened_plasma_energy_of_free_electrons_eV": 5.71, "least_unscreened_plasma_energy_over_polarisations_eV": 5.44, "polarisation_of_plasmon_and_onset": "along c", "lowest_plasmon_eV": 11.56, "interband_onset_eV": null, "reflectance_percent": {"450 nm": 68, "550 nm": 80, "633 nm": 82, "650 nm": 82}, "permittivity_at_633_nm": {"ε1": -22, "ε2": 13}, "interband_ε2": {"0.5 eV": 107, "0.75 eV": 104, "1 eV": 62, "1.25 eV": 39, "1.5 eV": 24, "2 eV": 12, "3 eV": 6.9, "5 eV": 4.6}, "plasmonic_quality_−ε1/ε2_at_633_nm": 1.7, "colour_CIELAB": {"L*": 91, "a*": -1, "b*": 9, "C*": 9}, "sunlight_absorbed_by_an_opaque_piece_percent": 21, "daylight_through_a_10_nm_film_percent": 30, "width_of_hyperbolic_range_eV": 0.0, "absorption_of_a_small_sphere_in_water_um2_per_um3": {"400 to 700 nm": 18, "700 to 1350 nm": 2.0}, "mean_interband_ε2_from_800_to_2500_nm": 66}, "ground_state": {"method": "r²SCAN", "program": "dft", "energy_above_hull_meV_per_atom": 107, "magnetic_order": "none"}, "notes_on_the_results": {"notes": ["The free electrons' plasma energy is 5.71 eV (5.4 across c and 6.2 along c). The plasmon is given for light polarised along c, where the crystal conducts best. With the transitions between bands, the lowest plasmon lies at 11.56 eV, where that polarisation's ε₁ rises through zero and ε₂, with the free electrons' part, is 1.3.", "For light polarised along c, the ε₂ of the transitions between bands is already over 1 at 0.3 eV, the lowest energy that is looked at, so no onset is given. A clear window, in which it stays under 1 just above the plasmon, is looked for only where the plasmon lies under 5 eV.", "At 633 nm, depending on the polarisation, it reflects 81% across c and 85% along c, a contrast of 4 points.", "The absorption of a small sphere of it in water has no strong, clear peak between 0.5 and 5 eV, but rises to 115 μm² per μm³ by 5 eV. The sphere's plasmon needs ε₁ near −3.5 and a small ε₂."]}, "run_times": {"this_property": ["r²SCAN single point with independent-particle optics (20 atoms, 192 k-points, 96-point k-mesh for the optics, 252 bands, k·p interpolation between the k-points): 6.9 min on 4 vCPUs (Intel Xeon)."]}}